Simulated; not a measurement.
{"formula": "Pd8Sn2Se", "space_group": "C2/m", "property": "Mössbauer parameters", "of": {"nucleus": "119Sn"}, "method": {"name": "r²SCAN", "program": "dft", "known_error": "In our tests its isomer shifts missed 27 measured ones by 0.12 mm/s on average, and its splittings were typically a quarter off, and too large for tin(II)."}, "notes": ["The parameters are for atoms at rest. Velocities are for the γ ray of 23.87 keV. The splitting has the sign of eQVzz, for the excited level's tabulated quadrupole moment Q of −132 mb (Stone, IAEA, INDC(NDS)-0833, 2021).", "The isomer shift is against CaSnO₃ or SnO₂, from the density at the nucleus by a straight line that is fitted to the measured shifts of 27 sites. How well it ranks similar crystals hasn't been tested.", "Spin–orbit coupling is left out, which can move the gradients at and beside Sn. In our tests it moved some heavy elements' by next to nothing, and Bi's in Bi₂Se₃ by over half."], "structure": {"cell": {"a": 14.903, "b": 4.548, "c": 5.745, "beta": 111.01}, "sites": [["Pd", "4i", 0.1252, 0, 0.4091], ["Pd", "4i", 0.1494, 0, 0.9158], ["Pd", "4i", 0.3083, 0, 0.7755], ["Pd", "4i", 0.4936, 0, 0.241], ["Sn", "4i", 0.3208, 0, 0.3149], ["Se", "2a", 0, 0, 0]], "relaxed_in": "r²SCAN", "starting_structure": "a calculated one from the Alexandria database"}, "values": {"sites": {"Sn": {"isomer_shift_mm_per_s": 1.48, "quadrupole_splitting_mm_per_s": 0.55, "Vzz_1e21_V_per_m2": -6.15, "asymmetry": 0.69, "Vzz_axis": "along b"}}}, "ground_state": {"method": "r²SCAN", "program": "dft", "energy_above_hull_meV_per_atom": 62, "magnetic_order": "none"}, "notes_on_the_results": {"notes": ["By Löwdin's projections, Sn's valence shell holds 1.35 s and 2.67 p electrons, of which the p orbital along the axis of Vzz holds 0.93 electrons, and the two across it 0.87 each on average. These counts move charge from anions to cations, so they compare only between sites with like neighbours, and to about 0.03 electron. In our tests an imbalance of under 0.2 electron followed the gradient poorly. In a few test crystals an s electron was worth about +3.6 mm/s of shift, and a p electron −0.4."]}, "run_times": {"this_property": ["r²SCAN single point with electric field gradients, 2 runs (11 atoms): 33 s (540 k-points) and 83 s (1,125 k-points) on 16 vCPUs (Intel Xeon).", "r²SCAN single point (11 atoms, 540 k-points): 18 s on 16 vCPUs (Intel Xeon).", "Together these used 36 vCPU-minutes."]}}